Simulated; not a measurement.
{"material": "amorphous SiO₂/largely crystalline HfO₂ with an oxide layer of 50% Ge and 50% Ra", "family": "dipole layers between amorphous silica and largely crystalline hafnia", "design": {"dopant": "Ra", "codopant": "Ge", "share": 50}, "added_cations_1e14_per_cm2": {"Ge": 3.63, "Ra": 3.63}, "method": "Learned potentials made this structure. NEP89 quenched the two films, and PET-MAD relaxed them, and then, with every mass set to 25 u, melted the middle of the stack at 5000 K, held it at 3200 K for 4.5 ps, cooled it to 1400 K in 9 ps and then to 100 K, and relaxed it. r²SCAN at 500 eV (PAW, Γ point, dipole correction) then relaxed it for up to 12 steps, towards 0.12 eV/Å. Atoms tagged 0 stayed where the potentials put them, and those tagged 2 moved as one body. The undoped stacks' and crystalline oxides' values were calculated beforehand in the DFT code, with the same PAW files. A threshold shift is the vacuum step of a blank, which is the same stack with a layer of HfO₂, less this stack's.", "check_against_measurements": "This method missed its check: for six elements, differences between mean shifts were 0.32 V off, where 0.25 was allowed and predicting no change gives 0.44. That supports a large change's direction, and not its size. The other quantities are unchecked. No measured shift was compared for Ge. No measured shift was compared for Ra.", "limits": "There is no silicon channel, gate metal or fixed charge, and the layer was put at the interface by hand. The potentials have no explicit long-range electrostatics. PET-MAD's energies favour large dipoles more than r²SCAN's do, so it probably exaggerates differences between layers. The slab's free faces can set its gap. The melt's height is fixed by an assumed volume for each oxide, which the added thickness mostly repeats.", "note": "This is one small glass. Its step scatters from glass to glass by 0.6 to 1.2 V, depending on the layer, so only the mean of many is a prediction. A state's shares are as the DFT code divides it among the atoms, and another division would give other shares.", "zero_of_the_shifts": "The blank only adds HfO₂ to HfO₂, which should shift nothing, yet its vacuum step lies 0.26 ± 0.05 V from that of the stack with no layer, for an unknown cause. So the zero of these shifts is unsure by about that much, and those from the blank were mostly more negative than the measured ones.", "threshold_shift_of_all_cells_V": {"mean": -0.895, "standard_error": 0.082, "cells": 118, "mean_from_the_stack_with_no_layer": -0.644}, "r2SCAN": {"vacuum_step_hafnia_less_silica_eV": -0.432, "slab_gap_eV": 4.019, "highest_filled_state_shares": {"O": 0.94, "Si": 0.0, "Hf": 0.01, "Ge": 0.03, "Ra": 0.01}, "lowest_empty_state_shares": {"O": 0.65, "Si": 0.04, "Hf": 0.06, "Ge": 0.13, "Ra": 0.12}, "threshold_shift_V": -0.963, "largest_force_left_eV_per_angstrom": 0.08, "dopants": {"Ge": {"effective_coordination_number": 3.89, "oxygen_bond_angstrom": 1.759, "share_of_its_oxygens_on_Si": 0.2, "share_of_its_oxygens_on_Hf": 0.47}, "Ra": {"effective_coordination_number": 5.17, "oxygen_bond_angstrom": 2.76, "share_of_its_oxygens_on_Si": 0.21, "share_of_its_oxygens_on_Hf": 0.53}}, "Si_O_Si_bridges": 46, "oxygens_on_one_Si": 4, "O_O_bonds": 0}, "structure_from_the_learned_potentials": {"cell_angstrom": [10.5, 10.5, 30.0], "elements": "O O Si O Si O O O O O Si Si O O O O O O O Si O O Si O O O O O Si O O O O Si O Si O Si O O Si O O O Si O O O Si O Si Si Si Si Si O O O O O O O O O Si Si Si Si O Si O Si O O O Hf O O O O O O O Hf Hf O O O O O Hf Hf O O O O O O Hf Hf O O Hf O Hf O O Hf Hf O Hf Hf O O Hf O Hf O O Hf O O O O O O Hf O Hf O O Hf O O O Hf O Hf Hf O O Hf Hf O O Ge Ra Ra O Ge O O O O O O O O Ge Ra O Ra O Ge", "tags": "11101100100001111100010011001010101110101001101101000000001100000111111121221212111222211121221111211111122112211222122221212222112211121122211211111111111111111111", "positions_angstrom": [[2.35, 4.184, 12.53], [10.199, 4.718, 9.704], [2.287, 0.433, 9.676], [2.556, 7.418, 8.898], [2.406, 1.214, 12.375], [10.281, 3.442, 12.515], [2.048, 0.667, 8.071], [3.734, 3.728, 6.137], [1.596, 9.524, 10.04], [0.396, 8.59, 7.853], [4.088, 7.032, 8.548], [5.14, 9.681, 7.018], [4.251, 5.845, 7.46], [3.71, 1.504, 16.916], [5.465, 0.008, 12.209], [8.559, 6.027, 11.353], [0.01, 7.396, 9.966], [0.698, 5.955, 11.853], [7.866, 5.01, 7.748], [4.957, 4.532, 6.822], [5.914, 10.472, 8.22], [8.174, 0.042, 9.522], [1.022, 4.642, 8.711], [4.654, 8.32, 7.758], [6.201, 1.693, 10.454], [6.47, 8.89, 10.399], [7.579, 8.41, 8.049], [7.849, 2.363, 8.488], [8.885, 2.675, 12.431], [9.134, 9.117, 5.976], [7.723, 3.815, 12.646], [1.551, 3.405, 7.799], [7.126, 4.246, 10.11], [1.189, 8.236, 9.201], [0.7, 1.897, 16.996], [10.051, 6.034, 10.697], [5.354, 7.925, 12.41], [7.139, 3.821, 8.568], [3.337, 6.41, 11.812], [9.204, 5.132, 5.605], [2.163, 5.379, 11.455], [6.347, 9.361, 5.943], [3.873, 10.435, 6.345], [2.193, 4.926, 9.866], [6.306, 9.155, 11.984], [7.524, 7.031, 5.862], [5.914, 5.509, 12.009], [1.707, 1.411, 10.868], [2.306, 0.413, 6.487], [3.902, 0.4, 9.963], [7.704, 5.474, 6.2], [7.001, 9.549, 9.043], [0.225, 5.644, 5.993], [2.143, 3.384, 6.257], [7.676, 8.526, 6.423], [5.615, 3.677, 8.039], [6.231, 4.824, 5.793], [2.024, 1.841, 5.754], [4.958, 6.733, 9.878], [8.78, 2.024, 10.983], [0.423, 7.21, 5.537], [0.58, 5.734, 7.587], [1.295, 9.807, 5.822], [1.266, 4.502, 5.428], [0.193, 8.676, 6.262], [4.888, 6.666, 11.503], [7.343, 4.944, 11.521], [7.735, 1.542, 9.874], [8.748, 1.588, 13.601], [1.119, 3.578, 13.392], [3.917, 1.942, 12.068], [4.875, 1.034, 11.099], [9.251, 6.821, 22.737], [5.822, 2.495, 18.882], [7.501, 9.573, 24.511], [5.754, 8.284, 24.131], [2.19, 0.16, 18.914], [2.255, 4.301, 22.547], [5.908, 5.147, 18.83], [4.005, 1.891, 24.57], [9.244, 7.798, 18.81], [7.712, 9.34, 12.751], [9.227, 5.264, 18.943], [9.257, 3.042, 24.135], [0.503, 0.457, 23.036], [5.759, 4.292, 22.55], [0.507, 1.891, 24.564], [4.055, 0.154, 20.816], [0.437, 0.153, 20.835], [7.503, 2.85, 20.789], [9.252, 8.285, 24.129], [9.304, 9.208, 20.442], [3.998, 9.575, 24.505], [7.502, 7.133, 24.558], [4.007, 2.824, 20.618], [0.511, 5.93, 17.01], [6.224, 4.128, 16.03], [0.518, 8.095, 20.581], [7.503, 5.702, 23.031], [7.481, 1.393, 19.387], [7.51, 0.144, 20.932], [5.811, 7.726, 18.984], [5.746, 9.185, 20.454], [0.52, 2.846, 20.504], [2.22, 9.254, 20.374], [4.0, 7.135, 24.557], [4.003, 4.33, 24.503], [2.289, 4.031, 20.453], [0.426, 1.364, 19.104], [0.498, 9.576, 24.502], [4.001, 5.704, 23.031], [7.564, 6.615, 19.296], [7.488, 5.372, 20.899], [7.507, 1.889, 24.572], [4.004, 0.457, 23.043], [0.505, 4.332, 24.498], [3.912, 6.699, 19.111], [5.757, 9.543, 22.552], [2.254, 6.823, 22.733], [5.757, 3.039, 24.138], [2.256, 1.571, 22.749], [2.323, 6.748, 14.897], [5.753, 6.817, 22.741], [4.079, 5.396, 20.818], [2.25, 9.547, 22.547], [9.255, 4.296, 22.548], [2.256, 3.043, 24.133], [5.756, 1.568, 22.756], [4.09, 1.337, 19.14], [2.546, 10.257, 12.938], [9.254, 1.571, 22.751], [7.504, 0.454, 23.044], [0.493, 5.385, 20.843], [2.282, 5.356, 18.986], [7.563, 8.132, 20.708], [2.252, 8.287, 24.126], [3.947, 8.151, 20.609], [5.738, 3.936, 20.462], [0.502, 5.706, 23.025], [7.508, 4.329, 24.506], [9.247, 9.546, 22.55], [9.267, 3.968, 20.467], [0.53, 6.57, 19.074], [0.503, 7.136, 24.553], [2.23, 7.852, 18.744], [1.719, 5.477, 15.805], [8.977, 4.024, 16.46], [7.686, 9.019, 16.841], [5.872, 10.499, 18.866], [8.241, 10.441, 14.063], [2.792, 4.061, 16.219], [7.359, 6.399, 17.104], [9.473, 9.614, 14.932], [4.359, 6.379, 17.095], [9.172, 0.065, 18.856], [0.686, 4.372, 14.732], [2.368, 2.685, 18.801], [9.102, 2.573, 18.811], [2.313, 2.566, 17.008], [5.126, 2.224, 14.71], [6.878, 0.302, 15.086], [1.651, 9.185, 15.092], [1.698, 2.069, 13.614], [5.831, 5.475, 17.012]]}, "structure_after_r2SCAN": {"cell_angstrom": [10.5, 10.5, 30.0], "elements": "O O Si O Si O O O O O Si Si O O O O O O O Si O O Si O O O O O Si O O O O Si O Si O Si O O Si O O O Si O O O Si O Si Si Si Si Si O O O O O O O O O Si Si Si Si O Si O Si O O O Hf O O O O O O O Hf Hf O O O O O Hf Hf O O O O O O Hf Hf O O Hf O Hf O O Hf Hf O Hf Hf O O Hf O Hf O O Hf O O O O O O Hf O Hf O O Hf O O O Hf O Hf Hf O O Hf Hf O O Ge Ra Ra O Ge O O O O O O O O Ge Ra O Ra O Ge", "tags": "11101100100001111100010011001010101110101001101101000000001100000111111121221212111222211121221111211111122112211222122221212222112211121122211211111111111111111111", "positions_angstrom": [[2.282, 4.01, 12.447], [10.204, 4.697, 9.702], [2.322, 0.418, 9.673], [2.556, 7.418, 8.898], [2.506, 1.126, 12.323], [10.241, 3.26, 12.709], [2.048, 0.667, 8.071], [3.734, 3.728, 6.137], [1.593, 9.525, 10.029], [0.396, 8.59, 7.853], [4.088, 7.032, 8.548], [5.14, 9.681, 7.018], [4.251, 5.845, 7.46], [4.066, 0.975, 17.036], [5.571, -0.014, 12.203], [8.59, 5.975, 11.378], [0.038, 7.371, 9.983], [0.712, 5.893, 11.864], [7.866, 5.01, 7.748], [4.957, 4.532, 6.822], [5.914, 10.472, 8.22], [8.192, 0.027, 9.502], [1.022, 4.642, 8.711], [4.654, 8.32, 7.758], [6.232, 1.663, 10.43], [6.454, 8.858, 10.366], [7.579, 8.41, 8.049], [7.849, 2.363, 8.488], [8.836, 2.534, 12.493], [9.134, 9.117, 5.976], [7.71, 3.72, 12.618], [1.551, 3.405, 7.799], [7.134, 4.245, 10.101], [1.189, 8.236, 9.201], [1.053, 1.354, 17.15], [10.068, 6.004, 10.71], [5.303, 7.906, 12.37], [7.139, 3.821, 8.568], [3.353, 6.268, 11.851], [9.204, 5.132, 5.605], [2.16, 5.267, 11.465], [6.347, 9.361, 5.943], [3.873, 10.435, 6.345], [2.196, 4.91, 9.851], [6.33, 9.084, 11.965], [7.524, 7.031, 5.862], [5.964, 5.504, 12.003], [1.764, 1.412, 10.843], [2.306, 0.413, 6.487], [3.94, 0.352, 9.955], [7.704, 5.474, 6.2], [7.001, 9.549, 9.043], [0.225, 5.644, 5.993], [2.143, 3.384, 6.257], [7.676, 8.526, 6.423], [5.615, 3.677, 8.039], [6.231, 4.824, 5.793], [2.024, 1.841, 5.754], [4.93, 6.698, 9.882], [8.823, 1.994, 10.981], [0.423, 7.21, 5.537], [0.58, 5.734, 7.587], [1.295, 9.807, 5.822], [1.266, 4.502, 5.428], [0.193, 8.676, 6.262], [4.884, 6.604, 11.509], [7.372, 4.89, 11.538], [7.771, 1.53, 9.873], [8.534, 1.391, 13.58], [1.171, 3.367, 13.436], [3.989, 1.908, 12.055], [4.923, 0.986, 11.095], [9.639, 6.145, 22.872], [6.205, 1.91, 19.046], [7.89, 8.898, 24.646], [6.142, 7.609, 24.266], [2.574, -0.39, 19.091], [2.644, 3.625, 22.682], [6.274, 4.567, 18.972], [4.394, 1.215, 24.705], [9.621, 7.227, 18.932], [7.757, 9.16, 12.69], [9.617, 4.688, 19.093], [9.646, 2.366, 24.27], [0.891, -0.219, 23.172], [6.148, 3.617, 22.686], [0.895, 1.215, 24.699], [4.451, -0.468, 20.943], [0.809, -0.471, 20.972], [7.884, 2.23, 20.951], [9.64, 7.61, 24.264], [9.681, 8.598, 20.549], [4.387, 8.899, 24.64], [7.891, 6.457, 24.693], [4.378, 2.202, 20.758], [0.921, 5.396, 17.195], [6.595, 3.595, 16.14], [0.897, 7.485, 20.731], [7.891, 5.026, 23.166], [7.86, 0.803, 19.543], [7.89, -0.483, 21.063], [6.19, 7.155, 19.105], [6.127, 8.582, 20.572], [0.907, 2.228, 20.624], [2.609, 8.65, 20.504], [4.389, 6.459, 24.692], [4.392, 3.654, 24.638], [2.669, 3.422, 20.583], [0.783, 0.762, 19.227], [0.887, 8.9, 24.637], [4.39, 5.028, 23.166], [7.955, 6.03, 19.412], [7.867, 4.753, 21.024], [7.896, 1.213, 24.707], [4.392, -0.219, 23.178], [0.893, 3.656, 24.634], [4.292, 6.102, 19.254], [6.145, 8.868, 22.688], [2.642, 6.148, 22.868], [6.146, 2.363, 24.273], [2.644, 0.895, 22.884], [2.659, 6.313, 15.04], [6.141, 6.142, 22.876], [4.471, 4.768, 20.962], [2.639, 8.871, 22.682], [9.644, 3.62, 22.683], [2.644, 2.367, 24.268], [6.145, 0.892, 22.891], [4.464, 0.752, 19.259], [2.716, 10.131, 12.737], [9.642, 0.896, 22.886], [7.893, -0.222, 23.179], [0.873, 4.754, 20.989], [2.661, 4.778, 19.147], [7.944, 7.515, 20.84], [2.64, 7.611, 24.262], [4.339, 7.534, 20.762], [6.117, 3.328, 20.591], [0.891, 5.03, 23.16], [7.896, 3.654, 24.641], [9.636, 8.871, 22.686], [9.644, 3.362, 20.589], [0.913, 5.992, 19.223], [0.892, 6.46, 24.688], [2.621, 7.275, 18.91], [2.078, 5.017, 15.936], [9.367, 3.508, 16.632], [7.873, 8.529, 16.944], [6.254, 9.914, 18.984], [8.289, 10.16, 14.087], [3.043, 3.497, 16.252], [7.724, 5.852, 17.246], [9.628, 9.387, 14.814], [4.708, 5.767, 17.239], [9.554, -0.519, 18.981], [0.9, 4.112, 14.824], [2.771, 2.148, 18.917], [9.468, 1.988, 18.968], [2.667, 2.025, 17.141], [5.326, 1.849, 14.77], [6.965, -0.181, 15.182], [1.727, 8.716, 14.652], [1.776, 1.868, 13.593], [6.21, 4.911, 17.154]]}, "run_times": ["melt and quench of 2 cells with the learned potential PET-MAD, 64 runs (164 atoms): 2,034 to 4,594 s each on 4 vCPUs (AMD EPYC, Intel Xeon).", "r²SCAN relaxation, 128 runs (164 atoms): 271 to 3,019 s each on 16 vCPUs (AMD EPYC, Intel Xeon).", "HSE06 single point, 4 runs (164 atoms): 438 to 837 s each on 16 vCPUs (AMD EPYC, Intel Xeon)."]}